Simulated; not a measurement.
{"formula": "ZrCr2", "space_group": "Fd-3m", "property": "the elastic constants, and the bulk, shear and Young's moduli", "method": {"name": "small strains, starting from the crystal as relaxed in RPBE", "program": "our DFT code", "run_in": "RPBE", "as_run": ["Our DFT code strained the relaxed crystal, in RPBE."], "in_general": "The cell is strained slightly along each independent direction, its atoms are relaxed, and the elastic constants are read from the stresses, in the ground state's own method and magnetic order. The moduli are Hill's means for a dense polycrystal at 0 K. They say how a perfect crystal gives at first, and nothing of when it yields or breaks. Our DFT code, VASP or ABINIT gives the forces and stresses, and our own scripts fit the constants to them. Outside our DFT code they also relax the atoms, and they correct VASP's stress for its cutoff."}, "notes": ["Our DFT code strained the relaxed crystal, in RPBE."], "structure": {"origin_choice": 2, "cell": {"a": 7.186}, "sites": [["Zr", "8a", 0.125, 0.125, 0.125], ["Cr", "16d", 0.5, 0.5, 0.5]], "relaxed_in": "RPBE", "starting_structure": "a measured one from the Crystallography Open Database"}, "values": {"bulk_modulus_in_GPa": 171, "shear_modulus_in_GPa": 56, "Young's_modulus_in_GPa": 151}, "notes_on_the_results": {"notes": ["Elastic constants in GPa (atoms relaxed under strains of about 2%): C₁₁ = 239, C₁₂ = 137, C₄₄ = 59.2.", "A polycrystal, by Hill's mean: bulk modulus 171 GPa, shear modulus 55.9 GPa, Young's modulus 151 GPa, Poisson's ratio 0.35."]}, "run_times": {"this_calculation": ["Our DFT code, RPBE relaxation in a fixed cell for the elastic constants, 2 runs (6 atoms, 13×13×13 k-mesh, 3 steps): 12 to 13 s each on 16 vCPUs (AMD EPYC)."]}}